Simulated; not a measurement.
{"formula": "Fr2AgInBr6", "space_group": "Fm-3m", "property": "refractive index and optical absorption", "method": {"name": "r²SCAN+rVV10 by independent particles, moved to HSE06's gap, without excitons, local fields, phonons or spin–orbit coupling", "program": "dft", "known_error": "In our tests on 54 crystals with direct gaps over 1.2 eV, it missed the refractive index measured below the gap by 3% on average, while Abbe numbers were about a quarter too high, and absorption near the edge was often only half the measured."}, "notes": ["The onsets share the error of HSE06's gap. In our tests on 80 compounds of Cu or Ag, HSE06 missed the measured gap by 0.35 eV on average, and was usually too narrow.", "The remaining notes are on the crystal's structure and ground state.", "Nearly all the compounds of Fr from which the hull is built are copies of like elements' compounds, so a missing competing phase is likelier than usual.", "r²SCAN+rVV10 puts Cu's and Ag's filled d levels too high, so such a compound's gap is typically 1 to 2 eV too narrow, and can close."], "caution": "Some of these results are doubtful; see the notes after them.", "structure": {"cell": {"a": 11.006}, "sites": [["Fr", "8c", 0.25, 0.25, 0.25], ["Ag", "4a", 0, 0, 0], ["In", "4b", 0.5, 0.5, 0.5], ["Br", "24e", 0.2554, 0, 0]], "relaxed_in": "r²SCAN+rVV10", "starting_structure": "a guess, made by putting other elements into another crystal's structure, with its cell estimated from like compounds, by learned potentials and a fit to DFT's volumes"}, "values": {"refractive_index_at_long_wavelengths": 2.04, "electronic_permittivity": 4.14, "refractive_index_at_589_nm": 2.19, "abbe_number": null, "onset_of_direct_absorption_at_1_per_μm_eV": 2.22, "onset_above_band_gap_eV": 0.92, "onset_of_direct_absorption_at_10_per_μm_eV": 3.3, "direct_absorption_at_589_nm_per_μm": 0.78, "efficiency_of_an_ideal_solar_cell_0.5_μm_thick_by_direct_absorption_percent": 15.2}, "ground_state": {"method": "r²SCAN+rVV10", "program": "dft", "energy_above_hull_meV_per_atom": 0, "magnetic_order": "none"}, "notes_on_the_results": {"notes": ["Every transition is moved up by 0.60 eV, which makes the least direct gap 1.30 eV, as in HSE06. That is also its band gap.", "The transition across r²SCAN+rVV10's least direct gap, at Γ, is forbidden or nearly so: its Kane energy 2|p|²/m is under 0.01 eV. The first transition at that point whose mean Kane energy is 1 eV or more lies 0.95 eV higher.", "Direct absorption that is under 1 per μm, but can still matter in a thick piece, begins at the least direct gap of 1.30 eV.", "Up to 8 eV, the mean ε₂, smoothed by 0.1 eV, has peaks of 2.2 at 3.7 eV and 3.2 at 5.7 eV.", "Light of 589 nm lies above the direct gap, so the index there is the real part of a complex one, which we haven't tested and which can change fast with the wavelength. The index rises by 0.0809 from 656 to 486 nm, for an Abbe number of 14.8, which doesn't count, since the crystal absorbs at or near those wavelengths.", "Sunlight (AM1.5G) offers 35.8 mA/cm² above the band gap of 1.30 eV, of which a film 500 nm thick on a mirror, with no reflection at its front, absorbs 16.8. With only the radiative loss of a perfect absorber with that gap, a film's efficiency would be 15.2%."]}, "run_times": {"this_property": ["HSE06 single point (10 atoms, 4×4×4 k-mesh): 9 s on 16 vCPUs (AMD EPYC).", "r²SCAN+rVV10 single point with independent-particle optics, 2 runs (10 atoms, 5×5×5 k-mesh): 45 s (1 k-point for the optics, 17 empty bands) and 4.4 min (58 empty bands, k·p interpolation between the k-points) on 4 vCPUs (Intel Xeon).", "Together these used 23 vCPU-minutes."]}}